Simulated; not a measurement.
{"title": "Ge in place of Si, by its depth in Si(001)-2×1, strained by −3.0% in its plane", "sort": "surface segregation", "process": "epitaxy on Si from the vapour, or its doping, pretreatment or contamination", "equation": "Ge (deep) + Si (shallow) → Ge (shallow) + Si (deep)", "surface": "Si(001)-2×1, strained by −3.0% in its plane: rows of dimers, eight to a cell. It is clean.", "series": [{"series": "surface segregation, as the strain changes (dopant: Ge; crystal: Si; face: (001)-2×1; cover: none)", "what_changes": "the strain", "here": "strained by −3.0% in its plane"}, {"series": "surface segregation, as the dopant changes (crystal: Si; face: (001)-2×1; cover: none; strain: strained by −3.0% in its plane)", "what_changes": "the dopant", "here": "Ge"}, {"series": "surface segregation, as the cover changes (dopant: Ge; crystal: Si; face: (001)-2×1; strain: strained by −3.0% in its plane)", "what_changes": "the cover", "here": "none"}], "method": {"slab": "The slab has 14 atomic layers, and was built, before its strain, at the bulk's r²SCAN+rVV10 lattice constants. Its lowest two layers are held, as is the underside's ending of H. The top's reconstruction and cover were chosen, and weren't tested against others. The dopant was relaxed from the lattice's sites. No other form, such as an interstitial, was searched for. For this record DFT relaxed all but the 64 held atoms of the slab's 256 (GeSi₂₂₃H₃₂), in a periodic cell of 14.91 by 14.91 Å at 90° (2.22 nm²) that is 32.5 Å high.", "dft": "Plane-wave PAW DFT in our DFT code, with a cutoff of 510 eV (around which the plane waves fade out), the single k-point (0.25, 0.25), Gaussian smearing of 0.02 eV and a dipole correction. Structures were converged on r²SCAN+rVV10's own forces, to 0.03 eV/Å unless a doubt says otherwise, by our optimiser, in which a learned potential only chooses the next point. Each energy is then a single point with a search for lower electronic states, magnetic ones included. The values in HSE06-D3(BJ), rev-vdW-DF2 and RPBE are such single points on r²SCAN+rVV10's structures, and not those methods' own minima or saddles. RPBE has no dispersion term, so can put a state that dispersion binds, as it does a large adsorbed molecule, far too high.", "search": "Each slab was relaxed by DFT from the built lattice, with no search for rebuilt forms, so a lower form may exist."}, "known_errors": ["This sort of step missed our check against measurements. Against 6 measured segregation enthalpies on Si(001) and Ge(001), r²SCAN+rVV10 was off by 0.29 eV on average (53% of their mean size), and too low in 4. On the same structures the error was 0.30 eV (53%) in HSE06-D3(BJ), 0.26 eV (47%) in rev-vdW-DF2, 0.28 eV (51%) in RPBE. Of 9 differences over 0.3 eV between those cases, r²SCAN+rVV10 had the right sign in 8, and was off by 0.39 eV (72%) on average. The references are all one laboratory's, from growth that may not have reached equilibrium, and no compound was checked.", "On our structures, mostly of non-metals, VASP's single points repeated 133 of r²SCAN+rVV10's barriers to 0.008 eV on average (1% of their mean size), and 159 reaction energies to 0.012 eV (1%). A finer k-mesh moved such values by under 0.01 eV on average (under 1%), and by 0.17 eV at most.", "Segregation energies can depend more on the k-mesh than that average, where the dopant gives a carrier. A dopant can also give its carrier to the surface's own states, and its energy then needn't have levelled off by the deep reference's layer.", "Energies are electronic ones, extrapolated to no smearing, with no zero-point, thermal or entropy terms and no spin–orbit coupling. They hold for this slab and coverage, and the slab's size wasn't varied for this case."], "values": [{"quantity": "segregation energy to the top atomic layer", "definition": "The neutral slab's energy with the Ge atom there, less that with it in the ninth atomic layer, so it's negative where the shallower site is favoured. There is one Ge atom to 222 Å² of the face, so neither state is the dilute bulk's.", "eV": {"r²SCAN+rVV10": -0.37, "HSE06-D3(BJ)": -0.37, "rev-vdW-DF2": -0.45, "RPBE": -0.47}, "agreement": "The slab's 3 methods with dispersion agree on the sign, and span 0.08 eV, or 22% of r²SCAN+rVV10's value. RPBE, without dispersion, has the same sign as r²SCAN+rVV10."}, {"quantity": "segregation energy to the second atomic layer", "definition": "As for the value before, at this site.", "eV": {"r²SCAN+rVV10": -0.01, "HSE06-D3(BJ)": -0.01, "rev-vdW-DF2": -0.04, "RPBE": -0.04}, "agreement": "The slab's 3 methods with dispersion agree on the sign, and span 0.03 eV."}, {"quantity": "segregation energy to the third atomic layer (between the dimer rows)", "definition": "As for the value before, at this site.", "eV": {"r²SCAN+rVV10": -0.03, "HSE06-D3(BJ)": -0.03, "rev-vdW-DF2": -0.04, "RPBE": -0.05}, "agreement": "The slab's 3 methods with dispersion agree on the sign, and span 0.01 eV."}, {"quantity": "segregation energy to the third atomic layer (under a dimer row)", "definition": "As for the value before, at this site.", "eV": {"r²SCAN+rVV10": 0.02, "HSE06-D3(BJ)": 0.04, "rev-vdW-DF2": 0.0, "RPBE": 0.01}, "agreement": "The slab's 3 methods with dispersion span 0.04 eV."}, {"quantity": "segregation energy to the fourth atomic layer (between the dimer rows)", "definition": "As for the value before, at this site.", "eV": {"r²SCAN+rVV10": -0.04, "HSE06-D3(BJ)": -0.04, "rev-vdW-DF2": -0.04, "RPBE": -0.05}, "agreement": "The slab's 3 methods with dispersion agree on the sign, and span 0.00 eV. RPBE, without dispersion, has the same sign as r²SCAN+rVV10."}, {"quantity": "segregation energy to the fourth atomic layer (under a dimer row)", "definition": "As for the value before, at this site.", "eV": {"r²SCAN+rVV10": 0.02, "HSE06-D3(BJ)": 0.03, "rev-vdW-DF2": 0.02, "RPBE": 0.02}, "agreement": "The slab's 3 methods with dispersion agree on the sign, and span 0.01 eV."}, {"quantity": "segregation energy to the sixth atomic layer", "definition": "As for the value before, at this site.", "eV": {"r²SCAN+rVV10": 0.0, "HSE06-D3(BJ)": 0.0, "rev-vdW-DF2": 0.0, "RPBE": 0.0}, "agreement": "The slab's 3 methods with dispersion span 0.00 eV."}], "notes": ["HSE06-D3(BJ)'s values are less sure, since the program warned of the state “Ge in the top atomic layer”, the state “Ge in the second atomic layer”, the state “Ge in the third atomic layer (between the dimer rows)”, the state “Ge in the third atomic layer (under a dimer row)”, the state “Ge in the fourth atomic layer (between the dimer rows)”, the state “Ge in the fourth atomic layer (under a dimer row)”, the state “Ge in the sixth atomic layer” and the state “Ge in the ninth atomic layer” (dispersion reference change)."], "states": {"about": "All of these are r²SCAN+rVV10's, unless a key names another method. An atom's number is its place in the cell, and a bonded neighbour is any atom within about 1.3 times the sum of the covalent radii, which at a saddle can be a mere contact. Bader's charges are left out where their basins were doubtful, and on a slab with covalent bonds between like atoms, where their signs can mislead. Löwdin's are on another scale, and are too positive by the electrons that their orbitals miss, as their mean shows. A slab's gap and edges are those of the whole thin slab at its k-points, surface states and underside included, so they aren't the material's own. Those points omit Γ, so they can overstate even the slab's gap, and serve only to compare states. The dipole is the whole cell's, and is positive where its positive end is on top.", "each": [{"state": "Ge in the top atomic layer", "formula": "GeSi₂₂₃H₃₂", "forms_relaxed_by_dft": 2, "bonded_neighbours_Å": {"Ge11": "Si12 2.43, Si23 2.45, Si27 2.45"}, "loewdin_charges_e": {"Ge11": -0.15, "mean of all atoms": 0.04}, "gap_eV": {"r²SCAN+rVV10": 0.67, "HSE06-D3(BJ)": 1.08}, "band_edges_from_the_vacuum_eV": {"r²SCAN+rVV10": {"highest_filled": -5.24, "lowest_empty": -4.57}, "HSE06-D3(BJ)": {"highest_filled": -5.43, "lowest_empty": -4.35}}, "dipole_e_Å": -0.24, "positions_Å": "Ge11 7.96 7.46 25.36; Si12 10.22 7.46 24.47; Si23 7.54 5.71 23.71; Si27 7.54 9.21 23.70"}, {"state": "Ge in the second atomic layer", "formula": "GeSi₂₂₃H₃₂", "forms_relaxed_by_dft": 4, "bonded_neighbours_Å": {"Ge23": "Si11 2.34, Si38 2.38, Si7 2.42, Si39 2.42"}, "loewdin_charges_e": {"Ge23": -0.07, "mean of all atoms": 0.04}, "gap_eV": {"r²SCAN+rVV10": 0.68, "HSE06-D3(BJ)": 1.09}, "band_edges_from_the_vacuum_eV": {"r²SCAN+rVV10": {"highest_filled": -5.26, "lowest_empty": -4.58}, "HSE06-D3(BJ)": {"highest_filled": -5.45, "lowest_empty": -4.36}}, "dipole_e_Å": -0.27, "positions_Å": "Si7 8.01 3.69 25.28; Si11 8.47 7.49 24.47; Ge23 7.51 5.49 23.74; Si38 5.55 5.60 22.39; Si39 9.33 5.59 22.14"}, {"state": "Ge in the third atomic layer (between the dimer rows)", "formula": "GeSi₂₂₃H₃₂", "forms_relaxed_by_dft": 2, "bonded_neighbours_Å": {"Ge38": "Si22 2.38, Si23 2.38, Si58 2.39, Si54 2.39"}, "loewdin_charges_e": {"Ge38": -0.07, "mean of all atoms": 0.04}, "gap_eV": {"r²SCAN+rVV10": 0.67, "HSE06-D3(BJ)": 1.09}, "band_edges_from_the_vacuum_eV": {"r²SCAN+rVV10": {"highest_filled": -5.25, "lowest_empty": -4.58}, "HSE06-D3(BJ)": {"highest_filled": -5.45, "lowest_empty": -4.36}}, "dipole_e_Å": -0.27, "positions_Å": "Si22 3.60 5.72 23.74; Si23 7.58 5.47 23.74; Ge38 5.59 5.59 22.43; Si54 5.56 3.70 20.98; Si58 5.63 7.48 20.98"}, {"state": "Ge in the third atomic layer (under a dimer row)", "formula": "GeSi₂₂₃H₃₂", "forms_relaxed_by_dft": 2, "bonded_neighbours_Å": {"Ge39": "Si55 2.35, Si59 2.35, Si23 2.42, Si24 2.42"}, "loewdin_charges_e": {"Ge39": -0.07, "mean of all atoms": 0.04}, "gap_eV": {"r²SCAN+rVV10": 0.68, "HSE06-D3(BJ)": 1.09}, "band_edges_from_the_vacuum_eV": {"r²SCAN+rVV10": {"highest_filled": -5.26, "lowest_empty": -4.58}, "HSE06-D3(BJ)": {"highest_filled": -5.45, "lowest_empty": -4.36}}, "dipole_e_Å": -0.28, "positions_Å": "Si23 7.53 5.46 23.76; Si24 11.12 5.73 23.76; Ge39 9.32 5.59 22.14; Si55 9.29 3.69 20.75; Si59 9.35 7.49 20.75"}, {"state": "Ge in the fourth atomic layer (between the dimer rows)", "formula": "GeSi₂₂₃H₃₂", "forms_relaxed_by_dft": 2, "bonded_neighbours_Å": {"Ge58": "Si75 2.38, Si42 2.38, Si38 2.38, Si74 2.39"}, "loewdin_charges_e": {"Ge58": -0.08, "mean of all atoms": 0.04}, "gap_eV": {"r²SCAN+rVV10": 0.67, "HSE06-D3(BJ)": 1.08}, "band_edges_from_the_vacuum_eV": {"r²SCAN+rVV10": {"highest_filled": -5.25, "lowest_empty": -4.58}, "HSE06-D3(BJ)": {"highest_filled": -5.45, "lowest_empty": -4.36}}, "dipole_e_Å": -0.26, "positions_Å": "Si38 5.59 5.56 22.44; Si42 5.59 9.35 22.44; Ge58 5.63 7.46 21.00; Si74 3.79 7.46 19.48; Si75 7.45 7.46 19.47"}, {"state": "Ge in the fourth atomic layer (under a dimer row)", "formula": "GeSi₂₂₃H₃₂", "forms_relaxed_by_dft": 2, "bonded_neighbours_Å": {"Ge59": "Si76 2.34, Si75 2.35, Si43 2.35, Si39 2.35"}, "loewdin_charges_e": {"Ge59": -0.1, "mean of all atoms": 0.04}, "gap_eV": {"r²SCAN+rVV10": 0.67, "HSE06-D3(BJ)": 1.08}, "band_edges_from_the_vacuum_eV": {"r²SCAN+rVV10": {"highest_filled": -5.26, "lowest_empty": -4.59}, "HSE06-D3(BJ)": {"highest_filled": -5.45, "lowest_empty": -4.37}}, "dipole_e_Å": -0.27, "positions_Å": "Si39 9.32 5.56 22.17; Si43 9.32 9.35 22.17; Ge59 9.35 7.45 20.78; Si75 7.40 7.46 19.48; Si76 11.30 7.46 19.48"}, {"state": "Ge in the sixth atomic layer", "formula": "GeSi₂₂₃H₃₂", "forms_relaxed_by_dft": 2, "bonded_neighbours_Å": {"Ge87": "Si102 2.35, Si75 2.36, Si71 2.36, Si103 2.37"}, "loewdin_charges_e": {"Ge87": -0.08, "mean of all atoms": 0.04}, "gap_eV": {"r²SCAN+rVV10": 0.67, "HSE06-D3(BJ)": 1.08}, "band_edges_from_the_vacuum_eV": {"r²SCAN+rVV10": {"highest_filled": -5.25, "lowest_empty": -4.58}, "HSE06-D3(BJ)": {"highest_filled": -5.45, "lowest_empty": -4.37}}, "dipole_e_Å": -0.27, "positions_Å": "Si71 7.38 3.70 19.52; Si75 7.42 7.48 19.51; Ge87 7.42 5.59 18.11; Si102 5.56 5.59 16.66; Si103 9.35 5.59 16.73"}, {"state": "Ge in the ninth atomic layer", "formula": "GeSi₂₂₃H₃₂", "forms_relaxed_by_dft": 2, "bonded_neighbours_Å": {"Ge139": "Si122 2.35, Si151 2.36, Si155 2.36, Si123 2.36"}, "loewdin_charges_e": {"Ge139": -0.08, "mean of all atoms": 0.04}, "gap_eV": {"r²SCAN+rVV10": 0.67, "HSE06-D3(BJ)": 1.08}, "band_edges_from_the_vacuum_eV": {"r²SCAN+rVV10": {"highest_filled": -5.25, "lowest_empty": -4.59}, "HSE06-D3(BJ)": {"highest_filled": -5.45, "lowest_empty": -4.37}}, "dipole_e_Å": -0.27, "positions_Å": "Si122 5.56 7.46 15.32; Si123 9.34 7.46 15.37; Ge139 7.47 7.46 13.94; Si151 7.46 5.57 12.53; Si155 7.46 9.35 12.53"}]}, "run_times": ["r²SCAN+rVV10 relaxation in our DFT code, with the learned potential PET-MAD choosing the steps, 18 runs (256 atoms): 100 to 555 s each on 16 vCPUs (AMD EPYC, Intel Xeon).", "r²SCAN+rVV10 single point in our DFT code, with a search for lower electronic states, 18 runs (256 atoms): 349 to 1,540 s each on 16 vCPUs (AMD EPYC, Intel Xeon).", "rev-vdW-DF2 single point in our DFT code, with a search for lower electronic states, 8 runs (256 atoms): 181 to 473 s each on 16 vCPUs (AMD EPYC, AMD EPYC 9755, Intel Xeon).", "RPBE single point in our DFT code, with a search for lower electronic states, 8 runs (256 atoms): 130 to 336 s each on 16 vCPUs (AMD EPYC, AMD EPYC 9755, Intel Xeon).", "HSE06-D3(BJ) single point in our DFT code, with a search for lower electronic states, 8 runs (256 atoms): 1,109 to 2,859 s each on 16 vCPUs (AMD EPYC, Intel Xeon)."]}